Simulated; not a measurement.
{"series": "Al(N(CH3)2)3* → Al(N(CH3)2)2* + N(CH3)2*, on the clean faces of conductors", "what_changes": "the face", "about": "These values are gathered from the members' own records, and the series may have further members that aren't given here. A pair of members is compared in the methods that have both. The methods disagree on it if two put it in opposite orders, each by more than any stated margin, and it's otherwise too close to tell if one is within that margin. Signs are counted likewise. A percentage is null where the mean size is within the margin. Agreement between methods doesn't show that they're right.", "quantities": [{"quantity": "the reaction's energy, in eV", "methods_and_checks": ["Plane-wave PAW DFT. rev-vdW-DF2 made the structures and vibrations, from starts that learned potentials proposed, and r²SCAN+rVV10, optB88-vdW and RPBE are single points on those structures. optB88-vdW is close kin to rev-vdW-DF2, so their agreement shows little, and RPBE has no dispersion, so it binds large fragments too weakly. A star marks what is adsorbed. Each fragment is alone in its cell on a clean face, where a film that grows is crowded and rough. Energies are electronic, with no zero-point energy unless they say so. Against 9 binding energies of H, O and small molecules on Ru, Rh and Ir, derived from measurements, the mean absolute error was 0.33 eV (29% of the mean size) in rev-vdW-DF2, 0.49 (43%) in r²SCAN+rVV10, 0.33 (29%) in optB88-vdW and 0.29 (25%) in RPBE. In rev-vdW-DF2, all of them were too strong. RPBE's error is mostly that of NH₃ and two alkanes, which it binds too weakly or not at all. In rev-vdW-DF2, 7 differences between them of over 0.2 eV (0.61 on average) were 25% off, and 100% had the right sign. So rev-vdW-DF2 missed our pass mark (0.2 eV and 25%, with differences under 50% off and 85% right in sign). Trends between faces are barely tested. No measured case had a halogen, a precursor or a large ligand, or was on Mo or a compound. In all 26 whole reactions that were checked against tabulated enthalpies (of metal halides, carbonyls and RuO₄), all four methods put the way from the gaseous precursor to the film too far uphill, by a mean 1.6 to 1.9 eV a molecule (47% to 57% of the mean size). Their spread doesn't show this error, and how it's shared among the steps is unknown."], "members": [{"member": "Al₃Sc(111)", "rev-vdW-DF2": 0.03, "r²SCAN+rVV10": 0.04, "optB88-vdW": 0.08, "RPBE": -0.18}, {"member": "Al₃Ta(110)", "rev-vdW-DF2": -0.07, "r²SCAN+rVV10": -0.01, "optB88-vdW": -0.01, "RPBE": -0.27}, {"member": "Al₃Ti(110)", "rev-vdW-DF2": -0.44, "r²SCAN+rVV10": -0.44, "optB88-vdW": -0.38, "RPBE": -0.58}, {"member": "CoAl(110)", "rev-vdW-DF2": -0.09, "r²SCAN+rVV10": -0.2, "optB88-vdW": 0.05, "RPBE": 0.04}, {"member": "D0₂₃-ZrAl₃(110)", "rev-vdW-DF2": -0.73, "r²SCAN+rVV10": -0.74, "optB88-vdW": -0.65, "RPBE": -0.89}, {"member": "IrAl(110)", "rev-vdW-DF2": -0.18, "r²SCAN+rVV10": -0.28, "optB88-vdW": -0.03, "RPBE": -0.06}, {"member": "NiAl(100)", "rev-vdW-DF2": -0.37, "r²SCAN+rVV10": -0.41, "optB88-vdW": -0.26, "RPBE": -0.29}, {"member": "NiAl(110)", "rev-vdW-DF2": 0.36, "r²SCAN+rVV10": 0.35, "optB88-vdW": 0.44, "RPBE": 0.41}, {"member": "Ni₂Al₃(10-11)", "rev-vdW-DF2": -0.27, "r²SCAN+rVV10": -0.32, "optB88-vdW": -0.15, "RPBE": -0.21}, {"member": "RhAl(110)", "rev-vdW-DF2": -0.05, "r²SCAN+rVV10": -0.08, "optB88-vdW": 0.08, "RPBE": 0.06}, {"member": "RuAl(100)", "rev-vdW-DF2": 0.3, "r²SCAN+rVV10": 0.52, "optB88-vdW": 0.36, "RPBE": 0.12}, {"member": "RuAl(110)", "rev-vdW-DF2": 0.28, "r²SCAN+rVV10": 0.33, "optB88-vdW": 0.34, "RPBE": 0.27}, {"member": "γ-TiAl(110)", "rev-vdW-DF2": -0.35, "r²SCAN+rVV10": -0.31, "optB88-vdW": -0.3, "RPBE": -0.44}, {"member": "η₂-CuAl(001)", "rev-vdW-DF2": -0.33, "r²SCAN+rVV10": -0.21, "optB88-vdW": -0.31, "RPBE": -0.16}, {"member": "θ-CuAl₂(001)", "rev-vdW-DF2": 0.05, "r²SCAN+rVV10": 0.07, "optB88-vdW": 0.06, "RPBE": 0.04}, {"member": "θ-CuAl₂(101)", "rev-vdW-DF2": -0.05, "r²SCAN+rVV10": -0.18, "optB88-vdW": 0.11, "RPBE": 0.03}], "agreement": {"margin": 0.05, "all methods but RPBE": {"on_each_member's_sign": {"agree": 9, "disagree": 2, "too_close_to_tell": 5}, "on_each_pair's_order": {"agree": 91, "disagree": 6, "too_close_to_tell": 23}}, "all methods": {"on_each_member's_sign": {"agree": 9, "disagree": 3, "too_close_to_tell": 4}, "on_each_pair's_order": {"agree": 85, "disagree": 15, "too_close_to_tell": 20}}, "r²SCAN+rVV10 against rev-vdW-DF2": {"on_each_member's_sign": {"agree": 11, "disagree": 0, "too_close_to_tell": 5}, "on_each_pair's_order": {"agree": 98, "disagree": 3, "too_close_to_tell": 19}, "mean_difference": 0.0025, "mean_absolute_difference_as_percent_of_the_mean_size": 25.3, "mean_absolute_difference_in_changes_between_members_as_percent_of_their_mean_size": 28.9}, "optB88-vdW against rev-vdW-DF2": {"on_each_member's_sign": {"agree": 9, "disagree": 0, "too_close_to_tell": 7}, "on_each_pair's_order": {"agree": 102, "disagree": 0, "too_close_to_tell": 18}, "mean_difference": 0.0838, "mean_absolute_difference_as_percent_of_the_mean_size": 33.9, "mean_absolute_difference_in_changes_between_members_as_percent_of_their_mean_size": 15.7}, "RPBE against rev-vdW-DF2": {"on_each_member's_sign": {"agree": 11, "disagree": 0, "too_close_to_tell": 5}, "on_each_pair's_order": {"agree": 95, "disagree": 7, "too_close_to_tell": 18}, "mean_difference": -0.0125, "mean_absolute_difference_as_percent_of_the_mean_size": 45.6, "mean_absolute_difference_in_changes_between_members_as_percent_of_their_mean_size": 45.1}}}, {"quantity": "the barrier, as the rise from the reactants to the highest of them, the top and the products, in eV", "methods_and_checks": ["Plane-wave PAW DFT. rev-vdW-DF2 made the structures and vibrations, from starts that learned potentials proposed, and r²SCAN+rVV10, optB88-vdW and RPBE are single points on those structures. optB88-vdW is close kin to rev-vdW-DF2, so their agreement shows little, and RPBE has no dispersion, so it binds large fragments too weakly. A star marks what is adsorbed. Each fragment is alone in its cell on a clean face, where a film that grows is crowded and rough. Energies are electronic, with no zero-point energy unless they say so. Against 15 barriers of small molecules on Ru, Rh, Ir and NiAl, derived from measurements (three are those of functionals that match molecular beams, one of them RPBE), the mean absolute error was 0.41 eV (46% of the mean size) in rev-vdW-DF2, 0.50 (55%) in r²SCAN+rVV10, 0.35 (39%) in optB88-vdW and 0.16 (18%) in RPBE. On average rev-vdW-DF2 put the 7 from the gas 0.56 eV (77%) too low, the 5 splittings on the surface 0.29 eV (31%) too low and the 3 recombinations 0.28 eV (22%) too high. In rev-vdW-DF2, 29 differences between them of over 0.2 eV (0.87 on average) were 58% off, and 86% had the right sign. So rev-vdW-DF2 missed our pass mark (0.2 eV and 25%, with differences under 50% off and 85% right in sign). RPBE met it. Trends between faces are barely tested. No measured case had a halogen, a precursor or a large ligand, or was on Mo or a silicide. In all 26 whole reactions that were checked against tabulated enthalpies (of metal halides, carbonyls and RuO₄), all four methods put the way from the gaseous precursor to the film too far uphill, by a mean 1.6 to 1.9 eV a molecule (47% to 57% of the mean size). Their spread doesn't show this error, and how it's shared among the steps is unknown."], "members": [{"member": "Al₃Sc(111)", "rev-vdW-DF2": 0.49, "r²SCAN+rVV10": 0.51, "optB88-vdW": 0.54, "RPBE": 0.57}, {"member": "Al₃Ta(110)", "rev-vdW-DF2": 0.74, "r²SCAN+rVV10": 0.8, "optB88-vdW": 0.77, "RPBE": 0.76}, {"member": "Al₃Ti(110)", "note": "On a rigid slab the saddle has no imaginary mode, so its lowest one is left out of the rates. ", "rev-vdW-DF2": 0.67, "r²SCAN+rVV10": 0.78, "optB88-vdW": 0.69, "RPBE": 0.65}, {"member": "CoAl(110)", "note": "The top had the program's warning on its electronic state: unconfirmed nonmagnetic state. ", "rev-vdW-DF2": 0.47, "r²SCAN+rVV10": 0.21, "optB88-vdW": 0.6, "RPBE": 0.65}, {"member": "D0₂₃-ZrAl₃(110)", "rev-vdW-DF2": 0.57, "r²SCAN+rVV10": 0.62, "optB88-vdW": 0.61, "RPBE": 0.6}, {"member": "IrAl(110)", "rev-vdW-DF2": 0.78, "r²SCAN+rVV10": 0.6, "optB88-vdW": 0.97, "RPBE": 0.95}, {"member": "NiAl(100)", "rev-vdW-DF2": 0.66, "r²SCAN+rVV10": 0.74, "optB88-vdW": 0.66, "RPBE": 0.54}, {"member": "NiAl(110)", "rev-vdW-DF2": 0.69, "r²SCAN+rVV10": 0.75, "optB88-vdW": 0.71, "RPBE": 0.64}, {"member": "Ni₂Al₃(10-11)", "rev-vdW-DF2": 0.89, "r²SCAN+rVV10": 0.87, "optB88-vdW": 0.94, "RPBE": 0.92}, {"member": "RhAl(110)", "rev-vdW-DF2": 0.59, "r²SCAN+rVV10": 0.61, "optB88-vdW": 0.61, "RPBE": 0.45}, {"member": "RuAl(100)", "rev-vdW-DF2": 0.8, "r²SCAN+rVV10": 0.93, "optB88-vdW": 0.78, "RPBE": 0.64}, {"member": "RuAl(110)", "rev-vdW-DF2": 0.59, "r²SCAN+rVV10": 0.61, "optB88-vdW": 0.57, "RPBE": 0.41}, {"member": "γ-TiAl(110)", "rev-vdW-DF2": 0.6, "r²SCAN+rVV10": 0.66, "optB88-vdW": 0.62, "RPBE": 0.61}, {"member": "η₂-CuAl(001)", "rev-vdW-DF2": 0.92, "r²SCAN+rVV10": 1.09, "optB88-vdW": 0.91, "RPBE": 0.78}, {"member": "θ-CuAl₂(001)", "rev-vdW-DF2": 0.87, "r²SCAN+rVV10": 1.09, "optB88-vdW": 0.84, "RPBE": 0.59}, {"member": "θ-CuAl₂(101)", "rev-vdW-DF2": 0.47, "r²SCAN+rVV10": 0.5, "optB88-vdW": 0.47, "RPBE": 0.38}], "agreement": {"margin": 0.05, "all methods but RPBE": {"on_each_member's_sign": {"agree": 16, "disagree": 0}, "on_each_pair's_order": {"agree": 81, "disagree": 12, "too_close_to_tell": 27}}, "all methods": {"on_each_member's_sign": {"agree": 16, "disagree": 0}, "on_each_pair's_order": {"agree": 54, "disagree": 24, "too_close_to_tell": 42}}, "r²SCAN+rVV10 against rev-vdW-DF2": {"on_each_member's_sign": {"agree": 16, "disagree": 0}, "on_each_pair's_order": {"agree": 93, "disagree": 5, "too_close_to_tell": 22}, "mean_difference": 0.0356, "mean_absolute_difference_as_percent_of_the_mean_size": 13.8, "mean_absolute_difference_in_changes_between_members_as_percent_of_their_mean_size": 71.7}, "optB88-vdW against rev-vdW-DF2": {"on_each_member's_sign": {"agree": 16, "disagree": 0}, "on_each_pair's_order": {"agree": 90, "disagree": 2, "too_close_to_tell": 28}, "mean_difference": 0.0306, "mean_absolute_difference_as_percent_of_the_mean_size": 6.0, "mean_absolute_difference_in_changes_between_members_as_percent_of_their_mean_size": 33.6}, "RPBE against rev-vdW-DF2": {"on_each_member's_sign": {"agree": 16, "disagree": 0}, "on_each_pair's_order": {"agree": 64, "disagree": 13, "too_close_to_tell": 43}, "mean_difference": -0.0412, "mean_absolute_difference_as_percent_of_the_mean_size": 15.7, "mean_absolute_difference_in_changes_between_members_as_percent_of_their_mean_size": 85.7}}}]}